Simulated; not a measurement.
{"formula": "HoRu3B2", "space_group": "P6/mmm", "property": "optical response and colour of a metal", "method": {"name": "r²SCAN", "program": "our DFT code", "known_error": "In our tests on 21 metals, its reflectance near 633 nm missed the measured one by 4 percentage points in the median, but by 19 to 28 in copper, TiN and AuAl₂, and in an earlier test by 38 in VN."}, "notes": ["The spectrum is that of independent particles, without local fields or spin–orbit coupling. The free electrons' damping isn't calculated, but taken as 0.1 eV. The transitions between bands are smeared by 0.1 eV, and their lifetimes, which would smooth peaks and dips, are left out.", "A reflectance is a flat surface's at normal incidence, and the colour is that of its mirror reflection in daylight. They and ε are means over polarisations. The film is free-standing and has that mean ε, and the sunlight is AM1.5G. The sphere is far smaller than the wavelength, and a value for a range is a mean over photon energy. The dip is the lowest clear local minimum from 390 to 750 nm, and its place is only rough.", "The lowest plasmon is taken as the first energy at which ε₁ rises through zero with an ε₂ under 2, or under 5 if that zero is sharp. The strongest peak of energy loss can lie far higher. Over 8 eV ε₁ often grazes zero, so the plasmon can be many eV wide, and another zero could have counted. Its energy hasn't been tested against measurement."], "values": {"unscreened_plasma_energy_of_free_electrons_eV": 4.54, "least_unscreened_plasma_energy_over_polarisations_eV": 3.94, "polarisation_of_plasmon_and_onset": "along c", "lowest_plasmon_eV": 12.58, "interband_onset_eV": null, "reflectance_percent": {"450 nm": 44, "550 nm": 44, "633 nm": 61, "650 nm": 64}, "permittivity_at_633_nm": {"ε1": -4.8, "ε2": 16}, "dip_in_reflectance": {"wavelength_nm": 510, "reflectance_percent": 43}, "interband_ε2": {"0.5 eV": 58, "0.75 eV": 45, "1 eV": 52, "1.25 eV": 47, "1.5 eV": 20, "2 eV": 14, "3 eV": 15, "5 eV": 8.0}, "plasmonic_quality_−ε1/ε2_at_633_nm": 0.31, "colour_CIELAB": {"L*": 74, "a*": 10, "b*": 3, "C*": 10}, "sunlight_absorbed_by_an_opaque_piece_percent": 38, "daylight_through_a_10_nm_film_percent": 33, "width_of_hyperbolic_range_eV": 0.09, "absorption_of_a_small_sphere_in_water_um2_per_um3": {"400 to 700 nm": 17, "700 to 1350 nm": 4.4}, "mean_interband_ε2_from_800_to_2500_nm": 44}, "structure": {"cell": {"a": 5.461, "c": 3.014}, "sites": [["Ho", "1a", 0, 0, 0], ["Ru", "3g", 0.5, 0, 0.5], ["B", "2c", "1/3", "2/3", 0]], "relaxed_in": "r²SCAN", "starting_structure": "a measured one from the Crystallography Open Database"}, "ground_state": {"method": "r²SCAN", "program": "our DFT code", "energy_above_hull_meV_per_atom": 0, "magnetic_order_without_4f_moments": "none"}, "notes_on_the_results": {"notes": ["Our DFT code found the electrons' ground state again for the spectrum, with its own PAW datasets, at the structure that an earlier build had relaxed. The spectrum's ε₁ includes, at each photon energy, the part from the empty bands above those that are summed, and from the atoms' cores where their datasets allow that.", "The free electrons' plasma energy is 4.54 eV (3.9 across c and 5.6 along c). The plasmon is given for light polarised along c, where the crystal conducts best. That polarisation's ε₁ first rises through zero at 1.51 eV, but with an ε₂ of 7.5 that is too damped to count as a plasmon. The lowest zero that is sharp, or has little loss, is the plasmon at 12.58 eV.", "Up to 8 eV, the mean ε₂ of the transitions between bands has a local peak of 15 at 3.0 eV. For light polarised along c, the ε₂ of the transitions between bands is already over 1 at 0.3 eV, the lowest energy that is looked at, so no onset is given. A clear window, in which it stays under 1 just above the plasmon, is looked for only where the plasmon lies under 5 eV.", "Between 0.5 and 5 eV, a small sphere of it in water absorbs with its most prominent peak at 2.08 eV, where its cross-section for each volume is 22 μm² per μm³ and ε is −2.9 + 8.0i for the polarisation that absorbs most. By 5 eV that cross-section has risen further, to 62. The sphere's plasmon needs ε₁ near −3.5 and a small ε₂.", "From 1.63 eV to 1.72 eV the crystal is hyperbolic: ε₁ is negative for one polarisation and positive for another, and in both larger in size than ε₂. The loss matters least at 1.68 eV, where ε is −20 + 15i across c and 13 + 12i along c. Its lower end is set by the positive ε₁, and just beyond it ε is 8.1 + 8.5i along c. Its upper end is set by the positive ε₁, and just beyond it ε is 16 + 17i along c.", "The 4f electrons of Ho are held in the core, so their absorption is missing.", "The remaining notes are on the crystal's structure and ground state.", "Ho is calculated as trivalent, with its 4f electrons held in the core, so their moment and levels are left out. For the structure and ground state, its PAW file is pslibrary's, regenerated with an added f projector that was set by agreement with VASP."]}, "run_times": {"this_property": ["Our DFT code, r²SCAN single point with independent-particle optics (6 atoms, 896 k-points, 47 empty bands, k·p interpolation between the k-points): 1.7 min on 16 vCPUs (Intel Xeon)."]}}